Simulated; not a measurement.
{"formula": "C16H22Fe3N2O20P4", "space_group": "P-1", "property": "relaxed structure and formation energy", "method": {"name": "r²SCAN+rVV10", "program": "dft", "known_error": "On molecular and organic crystals with hydrogen in our tests, none with a Hubbard U, it put 14 formation energies 0.1 eV per atom below their measured enthalpies, and made volumes 5% too small, on average. Its competing phases and elements may have used any of our builds. Put on one zero, their energies agreed within 0.13 meV per atom in nine of ten, but about one magnetic run in fifty ended in another state."}, "notes": ["The hull is built from a list of measured and predicted phases of these elements, in the same method. Most of those were relaxed by a learned potential and then loosely by DFT, which in a few left the potential's cell as it was.", "In our tests the cohesive energies of 22 transition metals missed by 0.4 eV per atom on average, and a compound carries its elements' errors in proportion.", "The states at the Fermi level are averaged over about 0.1 eV.", "The formation energy leaves out zero-point energy, which matters with so much hydrogen, and in our tests those of compounds rich in N–H bonds lay 0.06 to 0.19 eV per atom below their measured enthalpies.", "An organic compound can lie far above the hull and still keep, since its bonds change only over high barriers.", "The groups are judged by their atoms' distances, and leave out bonds to metals.", "A label such as H1 counts that element's sites, in the structure's order.", "Our list of phases has no other structure of this formula, so none was compared.", "Without a U, r²SCAN+rVV10 can turn an insulating salt or complex with moments into a metal.", "r²SCAN+rVV10 can give a metal moments that are too large, or that the real one lacks, and can choose the wrong order."], "caution": "Some of these results are doubtful; see the notes after them.", "structure": {"cell": {"a": 8.831, "b": 8.831, "c": 9.977, "alpha": 102.29, "beta": 109.21, "gamma": 108.56}, "sites": [["N", "2i", 0.4518, 0.6782, 0.9998], ["H", "2i", 0.0101, 0.6579, 0.0719], ["H", "2i", 0.0444, 0.5265, 0.6305], ["H", "2i", 0.1006, 0.8555, 0.5138], ["H", "2i", 0.0878, 0.7879, 0.8632], ["H", "2i", 0.1161, 0.3011, 0.2271], ["H", "2i", 0.1257, 0.5942, 0.2148], ["H", "2i", 0.3035, 0.5114, 0.0728], ["H", "2i", 0.3332, 0.7496, 0.6743], ["H", "2i", 0.4031, 0.1574, 0.0775], ["H", "2i", 0.439, 0.2787, 0.8981], ["H", "2i", 0.485, 0.8762, 0.3905], ["Fe", "1a", 0, 0, 0], ["Fe", "2i", 0.2616, 0.2513, 0.5362], ["C", "2i", 0.0212, 0.6381, 0.1784], ["C", "2i", 0.0845, 0.8111, 0.3029], ["C", "2i", 0.1493, 0.4962, 0.8449], ["C", "2i", 0.162, 0.5681, 0.7343], ["C", "2i", 0.2994, 0.556, 0.979], ["C", "2i", 0.3217, 0.6934, 0.7592], ["C", "2i", 0.4272, 0.4874, 0.4253], ["C", "2i", 0.4676, 0.7475, 0.8948], ["P", "2i", 0.0834, 0.101, 0.7349], ["P", "2i", 0.2833, 0.9654, 0.3014], ["O", "2i", 0.0036, 0.0809, 0.3802], ["O", "2i", 0.0197, 0.2406, 0.1231], ["O", "2i", 0.1319, 0.7869, 0.4451], ["O", "2i", 0.1451, 0.112, 0.8989], ["O", "2i", 0.2298, 0.0152, 0.1645], ["O", "2i", 0.2421, 0.216, 0.716], ["O", "2i", 0.2699, 0.3974, 0.4029], ["O", "2i", 0.3795, 0.1131, 0.4541], ["O", "2i", 0.4047, 0.8713, 0.2896], ["O", "2i", 0.4711, 0.5547, 0.3385]], "relaxed_in": "r²SCAN+rVV10", "before_relaxation": {"source": "a measured one from the Crystallography Open Database", "space_group": "P-1", "cell": {"a": 9.008, "b": 9.053, "c": 10.02, "alpha": 101.06, "beta": 109.38, "gamma": 109.87}, "sites": [["N", "2i", 0.4522, 0.6787, 0.9998], ["H", "2i", 0.003, 0.6593, 0.0846], ["H", "2i", 0.0705, 0.5352, 0.6432], ["H", "2i", 0.0791, 0.8296, 0.4943], ["H", "2i", 0.0804, 0.7814, 0.8691], ["H", "2i", 0.0996, 0.2775, 0.2092], ["H", "2i", 0.1034, 0.6031, 0.2081], ["H", "2i", 0.2952, 0.5081, 0.0558], ["H", "2i", 0.338, 0.7462, 0.6866], ["H", "2i", 0.4208, 0.163, 0.0826], ["H", "2i", 0.4545, 0.2868, 0.9115], ["H", "2i", 0.4634, 0.8842, 0.3788], ["Fe", "1a", 0, 0, 0], ["Fe", "2i", 0.2607, 0.242, 0.5314], ["C", "2i", 0.0137, 0.6402, 0.179], ["C", "2i", 0.0767, 0.8095, 0.3014], ["C", "2i", 0.1556, 0.497, 0.8458], ["C", "2i", 0.1702, 0.5707, 0.7374], ["C", "2i", 0.3022, 0.5574, 0.9784], ["C", "2i", 0.3266, 0.6956, 0.7624], ["C", "2i", 0.4252, 0.487, 0.4243], ["C", "2i", 0.4685, 0.7482, 0.8958], ["P", "2i", 0.0866, 0.1046, 0.7373], ["P", "2i", 0.2763, 0.9617, 0.3028], ["O", "2i", 0.003, 0.0722, 0.3758], ["O", "2i", 0.0148, 0.2364, 0.1219], ["O", "2i", 0.1195, 0.7823, 0.4431], ["O", "2i", 0.1495, 0.1153, 0.8996], ["O", "2i", 0.2268, 0.0139, 0.1688], ["O", "2i", 0.2424, 0.2172, 0.7157], ["O", "2i", 0.2721, 0.3924, 0.4011], ["O", "2i", 0.3721, 0.1018, 0.455], ["O", "2i", 0.3926, 0.8703, 0.2908], ["O", "2i", 0.4694, 0.5592, 0.3415]]}}, "values": {"formation_energy_eV_per_atom": -0.879, "energy_above_hull_meV_per_atom": 190, "cohesive_energy_eV_per_atom": 4.91, "band_gap_eV": 0.0, "states_at_fermi_level_per_eV_per_atom": 0.15, "unenhanced_sommerfeld_coefficient_mJ_per_K2_per_mol_of_atoms": 0.35, "density_g_per_cm3": 2.18, "volume_Å3_per_atom": 9.72, "magnetic_order": "ferrimagnetic", "kind_of_order_is_decided_in_this_method": false, "net_moment_μB_per_formula_unit": 3.7, "covalent_groups_of_non_metals_per_formula_unit": {"C7H9NO7P2": 2, "H2O": 2, "C2O4": 1}, "dimensions_of_bonding": 2, "is_polar": false, "nearest_neighbours_Å": {"H–O": 0.96, "N–H": 1.03, "H–C": 1.08, "C–O": 1.24, "C–C": 1.38, "P–O": 1.5, "Fe–O": 1.94}, "neighbours": {"N": "1 H at 1.03 Å and 2 C at 1.34 and 1.35 Å (C–N–C 123°)", "H1, H2, H6, H7, H8 and H9": "1 C at 1.08 to 1.10 Å", "H3, H5 and H11": "1 O at 0.98 to 1.00 Å, facing 1 O at 1.58 to 1.73 Å (O–H···O 163 to 177°)", "H4": "1 O at 0.96 Å", "H10": "1 N at 1.03 Å, facing 1 O at 1.87 Å (N–H···O 176°)", "Fe1": "6 O (2 at 2.03, 2 at 2.09 and 2 at 2.14 Å) [FeO₆ octahedron, angles 85 to 95°]", "Fe2": "5 O at 1.94 to 2.15 Å", "C1": "2 H at 1.09 and 1.10 Å (108° apart) and 2 C at 1.50 and 1.54 Å (C–C–C 114°)", "C2": "1 O at 1.42 Å, 1 C at 1.54 Å (O–C–C 108°) and 2 P at 1.85 Å", "C3": "3 C (1 at 1.38, 1 at 1.40 and 1 at 1.50 Å)", "C4 and C6": "1 H at 1.08 Å and 2 C at 1.38 to 1.40 Å (C–C–C 119 to 121°)", "C5 and C8": "1 H at 1.08 Å, 1 N at 1.34 to 1.35 Å and 1 C at 1.38 Å (N–C–C 119 to 120°)", "C7": "2 O at 1.24 and 1.28 Å (126° apart) and 1 C at 1.53 Å", "P1 and P2": "3 O at 1.50 to 1.57 Å and 1 C at 1.85 Å", "O1, O4, O5, O6 and O8": "1 P at 1.50 to 1.54 Å and 1 Fe at 1.94 to 2.09 Å (P–O–Fe 123 to 139°)", "O2": "2 H at 0.96 and 0.99 Å (105° apart) and 1 Fe at 2.14 Å", "O3": "1 H at 0.98 Å and 1 C at 1.42 Å", "O7 and O10": "1 C at 1.24 to 1.28 Å and 1 Fe at 2.04 to 2.15 Å (C–O–Fe 109 to 113°)", "O9": "1 H at 1.00 Å and 1 P at 1.57 Å"}, "lowest_mixture_of_other_formulas": [{"formula": "NH4Fe2(PO4)2(OH)·2H2O", "space_group": "P2_1/c", "share_of_atoms": 0.249, "formation_energy_eV_per_atom": -1.526, "structure_is_from": "the Materials Project"}, {"formula": "NH4H2PO4", "space_group": "Fdd2", "share_of_atoms": 0.239, "formation_energy_eV_per_atom": -1.296, "structure_is_from": "the Materials Project"}, {"formula": "C", "share_of_atoms": 0.221}, {"formula": "FePO4·2H2O", "space_group": "Pbca", "share_of_atoms": 0.119, "formation_energy_eV_per_atom": -1.629, "structure_is_from": "the Materials Project"}, {"formula": "CH4", "space_group": "I-43m", "share_of_atoms": 0.087, "formation_energy_eV_per_atom": -0.258, "structure_is_from": "the Materials Project"}, {"formula": "Fe3(PO4)2(OH)2", "space_group": "P2_1/c", "share_of_atoms": 0.085, "formation_energy_eV_per_atom": -1.93, "structure_is_from": "the Materials Project"}], "energy_above_that_mixture_meV_per_atom": 190}, "measured": ["Measured at 295 K: a = 9.008 Å, b = 9.053 Å, c = 10.020 Å, α = 101.06°, β = 109.38° and γ = 109.87° (Li et al., CrystEngComm, 2012; COD 7208232). The relaxed volume is 4.3% smaller. In the measured cell, the relaxed fractional coordinates put every atom but H within 0.12 Å of its measured place, and every H within 0.24 Å. A measured place of H is often rough, above all where it was found with X-rays, which hardly see H and put it too near the atom that it is bonded to.", "Measured: volume 10.16 Å³/atom (295 K, diffraction)."], "notes_on_the_results": {"notes": ["DFT reaches this structure both by itself and after a learned potential has taken the relaxation's first steps. No distortion of lower symmetry was looked for, except any that an order of spins or orbitals brings, so the crystal may be unstable against one.", "Through its 6 O, Fe1 shares corners with 4 P. Through its 5 O, Fe2 shares corners with 3 P. Through its 3 O, P1 shares corners with 3 Fe. Through its 3 O, P2 shares corners with 2 Fe. That count leaves out N and C.", "The strongest bonds, judged by their lengths, form layers, and the shortest contact between those is H–O at 1.58 Å. Between atoms other than H it is O–O at 2.58 Å.", "The formation energy is relative to N₂ molecules, H₂ molecules, ferromagnetic bcc Fe, graphite, black P (measured enthalpies usually start from red P or else from white P, which lies higher) and O₂ molecules.", "The magnetic order is undecided, since the lowest states are too close to rank with confidence.", "Any gap is under 0.05 eV. Its Fermi level lies less than 0.1 eV above a gap of about 0.4 eV, with 1 electron between them for every 67 atoms."]}, "run_times": {"relaxation_and_ground_state": ["The learned potential PET-OMat, first guess at the structure, which DFT may not use (67 atoms): 18 s on 4 vCPUs (Intel Xeon).", "r²SCAN+rVV10 single point, 22 runs: from 25 s (67 atoms, 48 k-points, light settings) to 1.9 min (67 atoms, 48 k-points, spin-polarised, light settings) on 16 vCPUs (AMD EPYC), summing to 22 min.", "r²SCAN+rVV10 relaxation, 7 runs (spin-polarised): from 98 s (67 atoms, 3×3×3 k-mesh, 11 steps) to 6.7 min (67 atoms, 4×4×4 k-mesh, 16 steps) on 16 vCPUs (AMD EPYC), summing to 26 min.", "r²SCAN+rVV10 single point with band energies, 2 runs (67 atoms, 180 k-points, spin-polarised): 3.5 min (bands at 53 k-points) and 4.8 min (bands at 203 k-points) on 16 vCPUs (AMD EPYC).", "Together these used 15 vCPU-hours."]}}